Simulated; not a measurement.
{"formula": "BaEr2CoO5", "space_group": "Pnma", "property": "electric field gradients and quadrupole couplings", "method": {"name": "r²SCAN+U (U = 2.3 eV on Co)", "program": "our DFT code", "known_error": "In our tests on 74 crystals, none a known magnet or with a U, 83 quadrupole couplings lay typically 10% from the measured ones, but small ones can be far off, and in four salts with nearly degenerate d orbitals Fe's Mössbauer splittings were mostly 1.6 to 3 times too large."}, "notes": ["The gradients are for atoms at rest. Vzz is the tensor's principal value of largest size. A coupling is the size of eQVzz/h, for the isotope's tabulated quadrupole moment Q (Stone, IAEA, INDC(NDS)-0833, 2021). A site's number counts its element's sites in the structure's order.", "The gradients are those of the magnetic state, whose order, uneven filling of the orbitals or slight distortion can give a site a gradient or an asymmetry that the structure's symmetry forbids. Where it makes a site's atoms differ, the largest is given. An NQR line leaves out the hyperfine field of that order, which would split it.", "Any hyperfine field from the 4f moments of Er is left out.", "The remaining notes are on the crystal's structure and ground state.", "Er is calculated as trivalent, with its 4f electrons held in the core, so their moment and levels are left out. Its PAW file is pslibrary's, regenerated with an added f projector that was set by agreement with VASP.", "In our tests on oxides, the gap in r²SCAN with a U missed measured ones by 0.5 eV on average, and was about as often too wide as too narrow.", "r²SCAN+U can choose the wrong magnetic order, or give one to a crystal that really has none."], "caution": "Some of these results are doubtful; see the notes after them.", "structure": {"cell": {"a": 12.181, "b": 5.672, "c": 7.003}, "sites": [["Ba", "4c", 0.0994, 0.25, 0.0791], ["Er", "4c", 0.2083, 0.25, 0.6213], ["Er", "4c", 0.4257, 0.25, 0.9018], ["Co", "4c", 0.3468, 0.25, 0.307], ["O", "4c", 0.3973, 0.25, 0.5783], ["O", "8d", 0.0654, 0.5022, 0.6659], ["O", "8d", 0.2246, 0.4997, 0.3628]], "relaxed_in": "r²SCAN+U (U = 2.3 eV on Co)", "starting_structure": "a measured one from the Crystallography Open Database"}, "values": {"sites": {"Ba": {"Vzz_1e21_V_per_m2": 10.4, "asymmetry": 0.12, "isotope": "137Ba", "quadrupole_coupling_size_MHz": 59.2, "highest_NQR_line_MHz": 29.7}, "Er1": {"Vzz_1e21_V_per_m2": null}, "Er2": {"Vzz_1e21_V_per_m2": null}, "Co": {"Vzz_1e21_V_per_m2": 9.94, "asymmetry": 0.52, "Vzz_axis": "at 13° to its shortest bond (to O)", "isotope": "59Co", "quadrupole_coupling_size_MHz": 101, "highest_NQR_line_MHz": 21.0}, "O1": {"Vzz_1e21_V_per_m2": 2.97, "asymmetry": 0.55, "isotope": "17O", "quadrupole_coupling_size_MHz": 1.84, "highest_NQR_line_MHz": 0.525}, "O2": {"Vzz_1e21_V_per_m2": -2.3, "asymmetry": 0.94, "isotope": "17O", "quadrupole_coupling_size_MHz": 1.42, "highest_NQR_line_MHz": 0.38}, "O3": {"Vzz_1e21_V_per_m2": 2.04, "asymmetry": 0.7, "isotope": "17O", "quadrupole_coupling_size_MHz": 1.26, "highest_NQR_line_MHz": 0.35}}}, "ground_state": {"method": "r²SCAN+U", "program": "our DFT code", "energy_above_hull_meV_per_atom": 0, "magnetic_order_without_4f_moments": "antiferromagnetic"}, "notes_on_the_results": {"notes": ["In 10²¹ V/m², Vzz comes out as +6.37 (asymmetry 0.83) at Er1 and −1.91 (asymmetry 0.48) at Er2. That isn't given as a value, since the 4f electrons are frozen as a round shell, which leaves out their own gradient.", "By Löwdin's projections, Co's d orbitals hold 7.25 electrons, and dxy + dx²−y² − (dxz + dyz)/2 − dz² is +0.20, with z along the axis of Vzz. These counts move charge from anions to cations, so they compare only between sites with like neighbours, and to about 0.03 electron. A positive imbalance makes Vzz more positive, but uneven p orbitals, which aren't counted, often outweigh it.", "Where the asymmetry is near 1, Vzz's sign and axis say little.", "The remaining notes are on the crystal's structure and ground state.", "The electrons with a U may settle in several states, and this is the lowest that a search found in this cell."]}, "run_times": {"this_property": ["Our DFT code, r²SCAN+U single point with electric field gradients (72 atoms, 48 k-points, spin-polarised): 5.8 min on 16 vCPUs (AMD EPYC).", "Our DFT code, r²SCAN+U single point (72 atoms, 48 k-points, spin-polarised): 8.4 min on 16 vCPUs (AMD EPYC).", "Together these used 3.8 vCPU-hours."]}}